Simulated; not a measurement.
{"formula": "V2FeNi", "space_group": "P4/mmm", "property": "plasma frequency and Fermi velocity", "method": {"name": "r²SCAN", "program": "The DFT code and BoltzTraP2 26.3.1", "known_error": "In our tests on 28 metals, its plasma frequencies missed the measured ones by 13% in the median and were mostly too high, most of all in the magnets Fe and FeSn, at 1.7 and 2.6 times the measured."}, "notes": ["BoltzTraP2 interpolated the bands from 354 irreducible k-points. The sums over the Fermi surface are at 300 K, without spin–orbit coupling. The plasma frequency is Drude's, unscreened. All electrons are taken to have one mean free path λ, which isn't calculated. Correlations that make electrons heavier are left out.", "These are the figures of the magnetic order that is given, and can change much with that order.", "The remaining notes are on the crystal's structure and ground state.", "r²SCAN puts the magnetic metals Cr, Fe and Co too low in energy beside many of their compounds, so one that has been made can seem unstable, most of all where that element is among its competing phases.", "r²SCAN can give a metal moments that are too large, or that the real one lacks, and can choose the wrong order."], "caution": "The crystal's structure or ground state is in some doubt; see the notes after the results.", "structure": {"cell": {"a": 2.963, "c": 5.676}, "sites": [["V", "2g", 0, 0, 0.2492], ["Fe", "1c", 0.5, 0.5, 0], ["Ni", "1d", 0.5, 0.5, 0.5]], "relaxed_in": "r²SCAN", "starting_structure": "a calculated one from the Alexandria database"}, "values": {"plasma_frequency_eV": 4.93, "rms_fermi_velocity_1e5_m_per_s": 3.17, "resistivity_times_mean_free_path_1e-16_ohm_m2": 7.16, "lowest_plasma_frequency_eV": 4.71, "highest_plasma_frequency_eV": 5.04, "resistivity_times_mean_free_path_along_best_axis_1e-16_ohm_m2": 6.89, "resistivity_times_mean_free_path_along_worst_axis_1e-16_ohm_m2": 7.78, "spin_polarisation_of_current_percent": -38}, "ground_state": {"method": "r²SCAN", "program": "dft", "energy_above_hull_meV_per_atom": 131, "magnetic_order": "ferrimagnetic"}, "notes_on_the_results": {"notes": ["The plasma frequency is 5.04 eV in the ab plane and 4.71 along c, with a root mean square of 4.93.", "The resistivity times λ is 6.89 × 10⁻¹⁶ Ω m² in the ab plane and 7.78 along c, with a harmonic mean of 7.16.", "The mean plasma frequency is 2.74 eV for the majority spin and 4.10 eV for the minority spin, which add in squares. In these sums the two spins have 0.71 and 0.45 states per eV and atom, with root-mean-square velocities of 2.24 and 4.23 × 10⁵ m/s. With one relaxation time, the current's spin polarisation is 38%, in favour of the minority spin.", "The remaining notes are on the crystal's structure and ground state.", "The crystal's relaxation moved far from the starting structure."]}, "run_times": {"this_property": ["r²SCAN single point with band energies (4 atoms, 4,096 k-points, bands at 147 k-points, spin-polarised): 32 s on 4 vCPUs (Intel Xeon).", "r²SCAN single point with band energies, 2 runs (4 atoms, 4,096 k-points, spin-polarised): 7 s (bands at 354 k-points) and 8 s (bands at 320 k-points) on 16 vCPUs (AMD EPYC).", "BoltzTraP2, band interpolation and Boltzmann transport, 2 runs (4 atoms, 11 bands): 11 s (147 irreducible k-points) and 11 s (354 irreducible k-points) on 4 vCPUs (AMD EPYC).", "Together these used 7.6 vCPU-minutes."]}}